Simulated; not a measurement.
{"property": "adsorption energy beyond DFT", "adsorbate": "F", "adsorbate_name": "fluorine atom", "adsorbate_formula": "F", "surface": "bare C54-TiSi₂(001)", "series": ["Adsorption of single atoms on bare C54-TiSi₂(001), changing the element", "Adsorption of the radicals CH3, NH2, OH and F on bare C54-TiSi₂(001), changing the element", "Adsorption of F on bare silicides and aluminides, changing the compound"], "definition": "The energy of the slab with one adsorbate, less those of the relaxed clean slab and the free adsorbate, so that a negative one means binding. It has no zero-point, thermal or spin–orbit term.", "slab": "The slab was cut from the bulk crystal, with 4 atomic layers. The lowest 2 are held at the bulk's places. Its cell has 32 Ti and 64 Si, and one adsorbate on one side, which is 0.64 per nm².", "structures": "A value beyond DFT is from single points on r²SCAN+rVV10's lattice and structures, and not at its own minimum. The structure with the adsorbate is the lowest found in which it stays whole, from poses that learned potentials proposed. It is bonded to 1 Ti of the surface.", "methods": {"RPA": "Exact exchange and the RPA's correlation on PBEsol's orbitals, with PAW, cutoffs of 570 eV for the orbitals and 200 eV for the response, and the DFT code's own corrections for that cutoff and for the mesh. It takes the whole slab, without spin, in a cell 22 Å high, with a shifted 2×2 mesh, and the free adsorbate in a box, spin-polarised, with 1 unpaired electron. The slab has Fermi–Dirac smearing of 0.1 eV.", "the functionals": "Plane-wave PAW DFT, with a dipole correction and Gaussian smearing of 0.2 eV, extrapolated to none. r²SCAN+rVV10 relaxed the slabs at a cutoff of 570 eV with a shifted 2×2 mesh, and their energies are single points with a Γ-centred 3×3 mesh. rev-vdW-DF2, vdW-DF2, optB88-vdW and RPBE each relaxed the lowest structure and its references again, with no search of its own (so a looser form may be lower in it) and with the slab scaled to its own lattice, at 510 eV (570 for vdW-DF2 and optB88-vdW). The free adsorbate is in a box, at Γ with 0.01 eV of smearing. The DFT code's cutoffs are the middle of a smooth edge, and its single points have its search for lower electronic states. The slab's runs have no spin, and that with the adsorbate was tested for a magnetic state."}, "known_errors": {"beyond DFT": "This sort of face and adsorbate is unchecked against measurements. In tests of convergence alone, a finer mesh or a higher response cutoff moved the RPA by 0.01 eV (1%) on average.", "the functionals": "This sort of face wasn't checked against measurements. On others r²SCAN+rVV10 mostly bound small adsorbates too strongly, with mean errors of 23% for atoms, radicals and CO on bare metals, 31% for other molecules there and 41% on bare conducting compounds. Against the RPA on its own structures, on Cu, Ru, Mo and TiN, r²SCAN+rVV10 bound molecules more strongly by 0.42 eV on average (44%, in 38 cases), and atoms and radicals by 0.45 eV (12%, in 17). rev-vdW-DF2 did so by 21% and 13%. In 70 random cases, two searches that were at least as thorough as this one differed by over 0.05 eV in five (by up to 1.2 eV, or about 50%), and in a sixth only one of them found a minimum with the molecule whole. So a lower structure is missed in a few per cent or more. In 25 cases, 1.3 to 2 times the area moved the energy by 0.02 eV on average (1%), and 0.19 at most. On ten metallic faces two more held layers moved CO's and O's energies by 0.06 eV on average (2%), and by 0.13 at most."}, "notes": ["This four-layer slab takes a slight (2×1) distortion, which is calculated and not a measured one.", "The energies here count from a higher, metastable form."], "adsorption_energy_eV": {"RPA": -4.95, "r²SCAN+rVV10": -5.69, "rev-vdW-DF2": -5.82, "optB88-vdW": -5.81, "RPBE": -5.4}, "agreement": "All the methods agree on the sign.", "structure": {"about": "In Å, from the slab's nearest atom, with z along the outward normal.", "cell_ang": [[12.547, 0.0, 0.0], [-1.763, 12.492, 0.0], [0.0, 0.0, 23.0]], "adsorbate": ["F -0.08 0.02 1.80"], "nearest_atoms_of_the_slab": ["Ti 0.00 0.00 0.00", "Si 0.86 -2.49 -0.22", "Si -0.90 2.69 -0.14", "Si -2.77 0.69 -0.24", "Si 1.74 2.16 -0.25", "Si -1.70 -2.35 -0.24", "Si 2.89 -0.65 -0.23", "Si -0.45 1.30 -2.28", "Si 0.49 -1.31 -2.32", "Ti -2.21 -0.81 -2.25"]}, "run_times": ["the RPA on PBEsol's orbitals, in the DFT code, 2 runs (1 to 97 atoms): 12 to 1,785 s each on one H100.", "the RPA on PBEsol's orbitals, in the DFT code (96 atoms): 405 s on one H200."]}